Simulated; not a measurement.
{"formula": "La4RhSn8", "space_group": "Pmm2", "property": "relaxed structure and formation energy", "method": {"name": "r²SCAN", "program": "dft", "known_error": "On alloys and other crystals with few anions or none in our tests, it missed measured formation enthalpies by 0.05 eV per atom and volumes by 1.5% on average. Its competing phases and elements may have used any of our builds. Put on one zero, their energies agreed within 0.13 meV per atom in nine of ten, but about one magnetic run in fifty ended in another state."}, "notes": ["A learned potential took the relaxation's first steps, and DFT finished it. No distortion of lower symmetry was looked for, except any that an order of spins or orbitals brings, so the crystal may be unstable against one.", "The values with spin–orbit coupling rest on a further run, with no atom moved. All the others leave it out.", "The hull is built from a list of measured and predicted phases of these elements, in the same method. Most of those were relaxed by a learned potential and then loosely by DFT, which in a few left the potential's cell as it was.", "In our tests the cohesive energies of 22 transition metals missed by 0.4 eV per atom on average, and a compound carries its elements' errors in proportion.", "The states at the Fermi level are averaged over about 0.1 eV.", "A label such as La1 counts that element's sites, in the structure's order.", "The formation energy is relative to double hcp La, fcc Rh and grey Sn.", "Our list of phases has no other structure of this formula, so none was compared.", "r²SCAN puts grey tin, the reference for Sn, about 0.1 eV per atom too far below white tin, the metal (against the real difference in Mehl et al., arXiv:2010.07168). So a metal's formation energy can be about 0.1 eV too high for each Sn atom, as our fit to measured intermetallics also finds, with a wide scatter. That changes its energy above the hull only where elemental Sn is a competing phase."], "values": {"formation_energy_eV_per_atom": -0.743, "energy_above_hull_meV_per_atom": 32, "cohesive_energy_eV_per_atom": 4.38, "band_gap_eV": 0.0, "states_at_fermi_level_per_eV_per_atom": 0.51, "unenhanced_sommerfeld_coefficient_mJ_per_K2_per_mol_of_atoms": 1.2, "density_g_per_cm3": 7.2, "volume_Å3_per_atom": 28.53, "magnetic_order": "none", "formation_energy_with_spin_orbit_eV_per_atom": -0.746, "band_gap_with_spin_orbit_eV": 0.0, "states_at_fermi_level_with_spin_orbit_per_eV_per_atom": 0.5, "dimensions_of_bonding": 3, "is_polar": true, "nearest_neighbours_Å": {"Rh–Sn": 2.59, "Sn–Sn": 2.91, "La–Sn": 3.31}, "neighbours": {"La1": "10 Sn at 3.31 to 3.62 Å", "La2 and La3": "10 Sn at 3.33 to 3.62 Å", "La4": "10 Sn at 3.41 to 3.76 Å and 4 Rh at 3.54 Å", "Rh": "5 Sn (1 at 2.59, 2 at 2.61 and 2 at 2.65 Å) and 4 La at 3.54 Å", "Sn1 and Sn8": "4 Sn at 3.22 Å and 4 La at 3.44 to 3.47 Å", "Sn2": "1 Rh at 2.59 Å, 2 Sn at 2.91 Å and 6 La (4 at 3.41 and 2 at 3.55 Å)", "Sn3 and Sn7": "2 Sn at 2.96 Å (99° apart) and 6 La at 3.33 to 3.62 Å", "Sn4 and Sn6": "2 Rh at 2.61 to 2.65 Å (119 to 121° apart), 4 Sn at 3.22 Å and 4 La at 3.31 to 3.61 Å", "Sn5": "2 Sn at 2.91 Å (101° apart) and 6 La (4 at 3.33 and 2 at 3.76 Å)"}, "lowest_mixture_of_other_formulas": [{"formula": "La2RhSn4", "space_group": "Pnma", "share_of_atoms": 0.538, "formation_energy_eV_per_atom": -0.816, "structure_is_by_analogy": true}, {"formula": "La3Sn5", "space_group": "Fdd2", "share_of_atoms": 0.246, "formation_energy_eV_per_atom": -0.801, "structure_is_by_analogy": true}, {"formula": "La2Sn5", "space_group": "Cmmm", "share_of_atoms": 0.215, "formation_energy_eV_per_atom": -0.641, "structure_is_from": "the Materials Project"}], "energy_above_that_mixture_meV_per_atom": 32}, "structure": {"cell": {"a": 4.503, "b": 4.599, "c": 17.911}, "sites": [["La", "1a", 0, 0, 0], ["La", "1b", 0, 0.5, 0.4955], ["La", "1c", 0.5, 0, 0.205], ["La", "1d", 0.5, 0.5, 0.7093], ["Rh", "1a", 0, 0, 0.791], ["Sn", "1a", 0, 0, 0.3527], ["Sn", "1a", 0, 0, 0.6465], ["Sn", "1b", 0, 0.5, 0.1563], ["Sn", "1b", 0, 0.5, 0.8644], ["Sn", "1c", 0.5, 0, 0.5434], ["Sn", "1c", 0.5, 0, 0.8646], ["Sn", "1d", 0.5, 0.5, 0.0488], ["Sn", "1d", 0.5, 0.5, 0.348]], "relaxed_in": "r²SCAN", "before_relaxation": {"source": "a calculated one from the Alexandria database", "space_group": "Pmm2", "cell": {"a": 4.545, "b": 4.644, "c": 17.402}, "sites": [["La", "1a", 0, 0, 0], ["La", "1b", 0, 0.5, 0.4896], ["La", "1c", 0.5, 0, 0.1978], ["La", "1d", 0.5, 0.5, 0.7023], ["Rh", "1a", 0, 0, 0.7863], ["Sn", "1a", 0, 0, 0.3462], ["Sn", "1a", 0, 0, 0.6368], ["Sn", "1b", 0, 0.5, 0.1599], ["Sn", "1b", 0, 0.5, 0.8618], ["Sn", "1c", 0.5, 0, 0.526], ["Sn", "1c", 0.5, 0, 0.8628], ["Sn", "1d", 0.5, 0.5, 0.0418], ["Sn", "1d", 0.5, 0.5, 0.3408]]}}, "notes_on_the_results": {"notes": ["No lower state came from starting with parallel spins."]}, "run_times": {"relaxation_and_ground_state": ["The learned potential PET-MAD, first guess at the structure, which DFT may not use (13 atoms): 11 s on 4 vCPUs (AMD EPYC).", "r²SCAN single point, 4 runs (13 atoms): from 21 s (80 k-points, light settings) to 54 s (80 k-points, spin-polarised, light settings) on 4 vCPUs (AMD EPYC), summing to 2.7 min.", "r²SCAN single point (13 atoms, 224 k-points): 11 s on 16 vCPUs (AMD EPYC).", "r²SCAN relaxation (13 atoms, 112 k-points, 6 steps): 23 s on 16 vCPUs (AMD EPYC).", "r²SCAN single point with band energies (13 atoms, 140 k-points, bands at 138 k-points): 35 s on 16 vCPUs (AMD EPYC).", "r²SCAN single point with density of states (13 atoms, 50 k-points, 400-point k-mesh for the density of states): 19 s on 16 vCPUs (AMD EPYC).", "r²SCAN+SOC single point with density of states (13 atoms, 50 k-points, 400-point k-mesh for the density of states): 88 s on 16 vCPUs (AMD EPYC).", "Together these used 58 vCPU-minutes."]}}